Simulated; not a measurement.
{"formula": "GeRuS", "space_group": "Pmn2_1", "property": "band gap", "method": {"name": "HSE06, without phonons or spin–orbit coupling, but for the values that name the coupling", "program": "dft"}, "notes": ["HSE06's band edges were sought on its k-mesh, at points where the ground state's bands lie at or near their edges, and where its own levels pointed to a narrower gap. So a place that symmetry doesn't fix is usually taken from those bands, and is only rough.", "Coordinates of k are in the reciprocal axes of the conventional cell."], "values": {"band_gap_eV": 1.41, "gap_type": "indirect", "valence_top_at": "near k = (0.33, 0.5, 0)", "conduction_bottom_at": "near k = (0.2, 0, 0)", "least_direct_gap_eV": 1.71, "least_direct_gap_at": "near k = (0.21, 0.27, 0)", "band_gap_with_spin_orbit_eV": 1.35}, "structure": {"cell": {"a": 8.892, "b": 6.09, "c": 5.286}, "sites": [["Ge", "2a", 0, 0.1053, 0], ["Ge", "4b", 0.1599, 0.6051, 0.1683], ["Ru", "2a", 0, 0.7513, 0.811], ["Ru", "4b", 0.1678, 0.2412, 0.3454], ["S", "2a", 0, 0.3654, 0.657], ["S", "4b", 0.1737, 0.869, 0.5116]], "relaxed_in": "r²SCAN", "starting_structure": "a calculated one from the Alexandria database"}, "ground_state": {"method": "r²SCAN", "program": "dft", "energy_above_hull_meV_per_atom": 0, "band_gap_eV": 0.76, "magnetic_order": "none"}, "notes_on_the_results": {"notes": ["The gap with spin–orbit coupling is HSE06's, less the 0.06 eV that the coupling takes from the gap in r²SCAN on this structure."], "on_the_method": {"known_error": "In our tests on 13 compounds of Ru, Rh or Os without moments, to which it gave under 2.3 eV, HSE06's gap was always wider than the measured one, by 0.35 eV on average."}}, "run_times": {"this_property": ["HSE06 single point with band energies (18 atoms, 75 k-points, bands at 10 k-points): 2.2 min on 16 vCPUs (AMD EPYC).", "r²SCAN+SOC single point with band energies (18 atoms, 75 k-points, with a search for the band edges over many further k-points): 1.8 min on 16 vCPUs (AMD EPYC).", "Together these used 64 vCPU-minutes.", "Of these, the runs added for a study of the band edges with spin–orbit coupling (methods run: r²SCAN+SOC) used 29 vCPU-minutes.", "A calculation may also rest on runs that weren't added for it."]}}